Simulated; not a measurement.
{"formula": "La2Zr3Ge4", "space_group": "P2_1/c", "property": "orbital make-up of the electronic states", "method": {"name": "r²SCAN, with Löwdin's projections of the states", "program": "our DFT code", "known_error": "In our tests on 61 crystals, our DFT code and VASP agreed within 0.05 eV on a centre and 1 point on a share nine times in ten, but another choice of orbitals often changes a share by 10 to 60% of itself, and typically moves a centre by 0.1 eV, or by 0.3 for an early metal's d and 0.7 for a metal's p."}, "notes": ["Our DFT code projects the states on free atoms' orbitals, made orthogonal by Löwdin's method, and our own script averages over energy, so counts and shares are approximate.", "A shell's centre is the mean energy of the middle 80% of its filled states, over all its element's atoms, and its marks are the means around their 10% and 90% points. Its count includes its share of the bonds, so a formally empty shell has one too.", "Energies are from the Fermi level, and states are counted down to −12 eV, or −17 for La 5d, Zr 4d, Ge 4s and Ge 4p. A shell may have gaps between its marks, so its centre is a mean and needn't be a level. Weight in a distant band can pull a mark far out, and the centre too.", "Densities of states are of both spins, and are converged to about 5%, except beside narrow peaks and in dips. Those at the Fermi level are averaged over about 0.1 eV, so beside a steep edge they take in its tail.", "The rest of the states lies in shells that aren't named, such as most elements' outer s, or in no orbital, as between the atoms. Most metals' empty p shells aren't projected on, so their neighbours' counts and shares take in part of that weight.", "The d shell of La is wide enough to take in part of the neighbours' states, so its weight in the filled states and at the Fermi level can be too high.", "The f shell of La is empty in the free atom, so its count is mixed in from other states, and its weight in the filled states and at the Fermi level depends much on the projection."], "caution": "The crystal's structure or ground state is in some doubt; see the notes after the results.", "values": {"filled_shells": {"La 5d": {"electrons_per_atom": 2.3, "centre_eV": -2.14, "lower_mark_eV": -7.3, "upper_mark_eV": -0.3}, "La 4f": {"electrons_per_atom": 0.2, "centre_eV": -1.52, "lower_mark_eV": -4.8, "upper_mark_eV": -0.2}, "Zr 4d": {"electrons_per_atom": 3.0, "centre_eV": -1.68, "lower_mark_eV": -5.5, "upper_mark_eV": -0.2}, "Ge 4s": {"electrons_per_atom": 1.3, "centre_eV": -8.38, "lower_mark_eV": -9.5, "upper_mark_eV": -6.5}, "Ge 4p": {"electrons_per_atom": 3.0, "centre_eV": -2.32, "lower_mark_eV": -4.6, "upper_mark_eV": -1.0}}, "states_at_the_fermi_level_per_eV_per_atom": 0.61, "mean_states_per_eV_per_atom_in_ranges_from_the_fermi_level": {"−1.5 to 0 eV": 0.67, "−0.3 to 0 eV": 0.72, "0 to 0.3 eV": 0.64, "0 to 1.5 eV": 0.53}, "shares_at_the_fermi_level_percent": {"Zr 4d": 57, "La 5d": 26, "Ge 4p": 9, "La 4f": 3, "Ge 4s": 1, "the rest": 4}, "states_at_the_fermi_level_per_eV_per_atom_of_its_element": {"La 5d": 0.71, "La 4f": 0.071, "Zr 4d": 1.04, "Ge 4s": 0.009, "Ge 4p": 0.12}}, "structure": {"cell": {"a": 7.602, "b": 7.606, "c": 7.445, "beta": 109.39}, "sites": [["La", "4e", 0.3132, 0.169, 0.4347], ["Zr", "2a", 0, 0, 0], ["Zr", "4e", 0.2434, 0.6697, 0.2492], ["Ge", "4e", 0.0045, 0.133, 0.6366], ["Ge", "4e", 0.4094, 0.5419, 0.6338]], "relaxed_in": "r²SCAN", "starting_structure": "a calculated one from the Alexandria database"}, "ground_state": {"method": "r²SCAN", "program": "our DFT code", "energy_above_hull_meV_per_atom": 3, "magnetic_order": "ferromagnetic"}, "notes_on_the_results": {"notes": ["Within 1.5 eV of the Fermi level the density of states, per eV and atom and averaged over about 0.1 eV, is highest (1.06) at the lower end of that range. Within 1.5 eV of the Fermi level it is lowest (0.29) at +0.85 eV.", "The remaining notes are on the crystal's structure and ground state.", "DFT often gives a metal weak moments that the real one lacks, so this one's may not be real."]}, "run_times": {"this_property": ["Our DFT code, r²SCAN single point with density of states (18 atoms, 5×5×5 k-mesh, 810-point k-mesh for the density of states, spin-polarised): 4.6 min on 16 vCPUs (AMD EPYC)."]}}